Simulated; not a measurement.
{"formula": "Ta2Nb9", "space_group": "C2/m", "property": "relaxed structure and formation energy", "method": {"name": "r²SCAN", "program": "dft", "known_error": "On alloys and other crystals with few anions or none in our tests, it missed measured formation enthalpies by 0.05 eV per atom and volumes by 1.5% on average. Its competing phases and elements may have used one too. Put on one zero, their energies agreed within 0.13 meV per atom in nine of ten, but about one magnetic run in fifty ended in another state."}, "notes": ["A learned potential took the relaxation's first steps, and DFT finished it. No distortion of lower symmetry was looked for, except any that an order of spins or orbitals brings, so the crystal may be unstable against one.", "The values with spin–orbit coupling rest on a further run, with no atom moved. All the others leave it out.", "The hull is built from a list of measured and predicted phases of these elements, in the same method. Most of those were relaxed by a learned potential and then loosely by DFT, which in a few left the potential's cell as it was.", "In our tests the cohesive energies of 22 transition metals missed by 0.4 eV per atom on average, and a compound carries its elements' errors in proportion.", "The states at the Fermi level are averaged over about 0.1 eV.", "A label such as Nb1 counts that element's sites, in the structure's order.", "The formation energy is relative to bcc Ta and bcc Nb.", "Our list of phases has no other structure of this formula, so none was compared."], "values": {"formation_energy_eV_per_atom": -0.001, "energy_above_hull_meV_per_atom": 2, "cohesive_energy_eV_per_atom": 6.71, "band_gap_eV": 0.0, "states_at_fermi_level_per_eV_per_atom": 1.39, "unenhanced_sommerfeld_coefficient_mJ_per_K2_per_mol_of_atoms": 3.28, "density_g_per_cm3": 10.03, "volume_Å3_per_atom": 18.02, "magnetic_order": "none", "formation_energy_with_spin_orbit_eV_per_atom": -0.003, "band_gap_with_spin_orbit_eV": 0.0, "states_at_fermi_level_with_spin_orbit_per_eV_per_atom": 1.39, "dimensions_of_bonding": 3, "is_polar": false, "nearest_neighbours_Å": {"Nb–Nb": 2.83, "Ta–Nb": 2.84}, "neighbours": {"Ta": "12 Nb (8 at 2.84 to 2.89 and 4 at 3.29 to 3.30 Å) and 2 Ta at 3.27 Å", "Nb1": "12 Nb (8 at 2.85 to 2.88 and 4 at 3.31 Å) and 2 Ta at 3.30 Å", "Nb2": "11 Nb (5 at 2.83 to 2.86 and 6 at 3.30 to 3.32 Å) and 3 Ta (1 at 2.84 and 2 at 2.87 Å)", "Nb3": "11 Nb (7 at 2.83 to 2.88 and 4 at 3.31 to 3.32 Å) and 3 Ta (1 at 2.89 and 2 at 3.29 Å)", "Nb4": "11 Nb (5 at 2.83 to 2.86 and 6 at 3.28 to 3.32 Å) and 3 Ta (1 at 2.86 and 2 at 2.87 Å)", "Nb5": "12 Nb (7 at 2.83 to 2.88 and 5 at 3.30 to 3.32 Å) and 2 Ta at 2.88 and 3.30 Å"}, "lowest_mixture_of_other_formulas": [{"formula": "Ta3Nb13", "space_group": "Amm2", "share_of_atoms": 0.955, "formation_energy_eV_per_atom": -0.003, "structure_is_from": "Alexandria"}, {"formula": "TaNb15", "space_group": "Cmmm", "share_of_atoms": 0.045, "formation_energy_eV_per_atom": -0.001, "structure_is_by_analogy": true}], "energy_above_that_mixture_meV_per_atom": 2}, "structure": {"cell": {"a": 13.621, "b": 4.685, "c": 7.17, "beta": 119.93}, "sites": [["Ta", "4i", 0.2717, 0, 0.3653], ["Nb", "2a", 0, 0, 0], ["Nb", "4i", 0.0906, 0, 0.4547], ["Nb", "4i", 0.1826, 0, 0.9057], ["Nb", "4i", 0.3647, 0, 0.8214], ["Nb", "4i", 0.4556, 0, 0.2749]], "relaxed_in": "r²SCAN", "before_relaxation": {"source": "a guess, made by putting other elements into another crystal's structure, and relaxing or resizing it with learned potentials", "space_group": "C2/m", "cell": {"a": 13.637, "b": 4.706, "c": 7.203, "beta": 119.69}, "sites": [["Ta", "4i", 0.2722, 0, 0.3672], ["Nb", "2a", 0, 0, 0], ["Nb", "4i", 0.0903, 0, 0.4526], ["Nb", "4i", 0.1823, 0, 0.9059], ["Nb", "4i", 0.3641, 0, 0.8208], ["Nb", "4i", 0.4556, 0, 0.2756]]}}, "notes_on_the_results": {"notes": ["The relaxed crystal is itself among the listed phases, one built by analogy with a form of TiTa₂Nb₈.", "No lower state came from starting with parallel or opposed spins."]}, "run_times": {"relaxation_and_ground_state": ["The learned potential PET-MAD, first guess at the structure, which DFT may not use (11 atoms): 16 s on 4 vCPUs (AMD EPYC).", "r²SCAN single point, 2 runs (11 atoms): 17 s (50 k-points, spin-polarised) and 17 s (200 k-points, light settings) on 4 vCPUs (AMD EPYC).", "r²SCAN single point, 22 runs (11 atoms): from 7 s to 20 s (both of those: 200 k-points, spin-polarised, light settings) on 16 vCPUs, summing to 4.2 min.", "r²SCAN relaxation, 2 runs (11 atoms, 6 steps): 12 s (200 k-points) and 23 s (525 k-points) on 16 vCPUs (AMD EPYC).", "r²SCAN single point with band energies (11 atoms, 240 k-points, bands at 296 k-points): 21 s on 16 vCPUs (AMD EPYC).", "r²SCAN single point with density of states (11 atoms, 108 k-points, 864-point k-mesh for the density of states): 11 s on 16 vCPUs (AMD EPYC).", "r²SCAN+SOC single point with density of states (11 atoms, 108 k-points, 864-point k-mesh for the density of states): 40 s on 16 vCPUs (AMD EPYC).", "Together these used 99 vCPU-minutes."]}}